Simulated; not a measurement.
{"material": "amorphous SiO₂/largely crystalline HfO₂ with an oxide layer of 75% Ti and 25% Be", "family": "dipole layers between amorphous silica and largely crystalline hafnia", "design": {"dopant": "Ti", "codopant": "Be", "share": 25}, "added_cations_1e14_per_cm2": {"Be": 1.81, "Ti": 5.44}, "method": "Learned potentials made this structure. NEP89 quenched the two films, and PET-MAD relaxed them, and then, with every mass set to 25 u, melted the middle of the stack at 5000 K, held it at 3200 K for 4.5 ps, cooled it to 1400 K in 9 ps and then to 100 K, and relaxed it. r²SCAN at 500 eV (PAW, Γ point, dipole correction) then relaxed it for up to 12 steps, towards 0.12 eV/Å. Atoms tagged 0 stayed where the potentials put them, and those tagged 2 moved as one body. The undoped stacks' and crystalline oxides' values were calculated beforehand in the DFT code, with the same PAW files. A threshold shift is the vacuum step of a blank, which is the same stack with a layer of HfO₂, less this stack's.", "check_against_measurements": "This method missed its check: for six elements, differences between mean shifts were 0.32 V off, where 0.25 was allowed and predicting no change gives 0.44. That supports a large change's direction, and not its size. The other quantities are unchecked. No measured shift was compared for Be. Measured with Ti alone, in other stacks: about +0.25 V for 1 nm of its oxide (Maeng et al., Applied Physics Letters 96, 082905, 2010).", "limits": "There is no silicon channel, gate metal or fixed charge, and the layer was put at the interface by hand. The potentials have no explicit long-range electrostatics. PET-MAD's energies favour large dipoles more than r²SCAN's do, so it probably exaggerates differences between layers. The slab's free faces can set its gap. The melt's height is fixed by an assumed volume for each oxide, which the added thickness mostly repeats.", "note": "This is one small glass. Its step scatters from glass to glass by 0.6 to 1.2 V, depending on the layer, so only the mean of many is a prediction. A state's shares are as the DFT code divides it among the atoms, and another division would give other shares.", "zero_of_the_shifts": "The blank only adds HfO₂ to HfO₂, which should shift nothing, yet its vacuum step lies 0.26 ± 0.05 V from that of the stack with no layer, for an unknown cause. So the zero of these shifts is unsure by about that much, and those from the blank were mostly more negative than the measured ones. This layer's mean shift is negative from the blank and positive from the stack with no layer, so the calculation doesn't show which way it moves a threshold.", "threshold_shift_of_all_cells_V": {"mean": -0.066, "standard_error": 0.066, "cells": 126, "mean_from_the_stack_with_no_layer": 0.199}, "r2SCAN": {"vacuum_step_hafnia_less_silica_eV": -0.857, "slab_gap_eV": 3.006, "highest_filled_state_shares": {"O": 0.95, "Si": 0.0, "Hf": 0.05, "Be": 0.0, "Ti": 0.0}, "lowest_empty_state_shares": {"O": 0.19, "Si": 0.01, "Hf": 0.03, "Be": 0.0, "Ti": 0.78}, "threshold_shift_V": -0.41, "largest_force_left_eV_per_angstrom": 0.088, "dopants": {"Be": {"effective_coordination_number": 3.78, "oxygen_bond_angstrom": 1.652, "share_of_its_oxygens_on_Si": 0.25, "share_of_its_oxygens_on_Hf": 0.88}, "Ti": {"effective_coordination_number": 4.29, "oxygen_bond_angstrom": 1.874, "share_of_its_oxygens_on_Si": 0.17, "share_of_its_oxygens_on_Hf": 0.83}}, "Si_O_Si_bridges": 42, "oxygens_on_one_Si": 12, "O_O_bonds": 0}, "structure_from_the_learned_potentials": {"cell_angstrom": [10.5, 10.5, 28.0], "elements": "O O Si O O O O O O Si Si O Si Si Si O O O Si O O O Si O O O Si Si O O Si O O O Si O Si O O Si O O O O O Si O Si O Si Si O O Si Si Si O O O O O Si O O O O Si Si O O O O Hf O O Hf Hf O O Hf O O O Hf O O O O O O O O O Hf O O O Hf Hf O O Hf O Hf O O Hf O Hf O Hf O O O Hf O Hf Hf O O O O O Hf Hf O Hf Hf Hf Hf O O O O O O Hf O O O O Hf O O O Be Ti O O O O Ti Ti O O O Be O Ti Ti O O Ti O O O", "tags": "0111101110000010111110111110000101101110001000100110001101101110110101012112212111112221121122221122211112222121211112222211211211111122112222221111111111111111111111", "positions_angstrom": [[4.499, 5.243, 7.856], [2.037, 2.632, 9.401], [5.915, 3.146, 13.568], [5.522, 2.303, 12.199], [4.363, 9.279, 11.485], [5.368, 9.921, 7.686], [4.66, 3.41, 14.605], [4.474, 1.363, 16.744], [8.747, 4.948, 10.806], [0.792, 3.009, 8.507], [7.914, 2.068, 6.233], [8.447, 5.785, 8.366], [2.76, 0.124, 5.492], [0.438, 2.083, 5.722], [7.9, 5.979, 9.874], [2.792, 8.955, 5.079], [0.231, 7.575, 11.919], [8.359, 7.431, 10.464], [9.191, 8.124, 11.678], [8.287, 7.969, 13.017], [1.822, 9.834, 11.517], [0.823, 3.657, 5.338], [3.238, 10.291, 10.849], [5.8, 1.034, 9.695], [7.352, 0.626, 11.743], [7.447, 2.823, 10.34], [2.969, 2.913, 10.68], [3.788, 9.513, 7.88], [1.086, 4.467, 7.788], [6.609, 2.054, 5.228], [2.963, 7.455, 5.91], [6.293, 5.673, 9.831], [4.731, 3.863, 5.602], [7.29, 2.579, 14.225], [4.705, 5.398, 9.509], [4.02, 1.155, 5.074], [4.155, 7.675, 11.599], [9.524, 9.694, 11.482], [8.29, 0.14, 14.348], [8.201, 5.135, 6.909], [9.337, 1.757, 5.479], [6.716, 5.608, 6.34], [7.03, 8.592, 15.34], [8.079, 3.522, 6.937], [2.84, 0.066, 7.112], [6.01, 0.874, 8.102], [4.102, 4.032, 10.22], [5.057, 2.26, 5.76], [9.622, 5.495, 6.139], [8.943, 3.369, 10.556], [6.456, 1.72, 11.014], [3.342, 8.028, 7.387], [1.396, 0.926, 5.032], [5.08, 5.308, 6.327], [1.353, 8.617, 12.477], [5.695, 6.021, 13.495], [7.493, 1.018, 7.423], [3.439, 1.374, 11.037], [6.05, 4.62, 12.833], [1.676, 6.366, 5.926], [3.971, 6.71, 10.281], [6.917, 10.211, 15.12], [9.894, 3.068, 9.296], [4.261, 6.503, 5.529], [3.24, 9.744, 9.355], [3.536, 2.266, 18.812], [0.707, 5.04, 6.276], [7.982, 7.489, 14.524], [0.707, 1.94, 7.304], [2.015, 3.468, 11.866], [5.08, 1.998, 7.373], [6.912, 6.28, 14.511], [9.366, 4.372, 21.429], [5.92, 9.737, 19.214], [7.143, 0.556, 16.501], [4.114, 1.785, 22.534], [7.614, 1.786, 22.536], [3.978, 4.218, 17.311], [5.863, 5.734, 22.909], [0.647, 0.065, 18.261], [8.554, 2.164, 17.857], [2.356, 6.98, 18.556], [5.631, 7.114, 19.372], [5.99, 8.117, 17.744], [0.61, 8.508, 21.153], [9.367, 2.93, 22.958], [4.114, 8.507, 21.15], [9.389, 3.837, 15.94], [9.32, 7.122, 15.314], [4.118, 5.786, 20.951], [1.533, 4.586, 16.904], [7.859, 8.942, 17.766], [7.608, 8.506, 21.151], [9.359, 9.62, 21.436], [7.612, 5.788, 20.951], [9.36, 0.486, 22.909], [9.95, 5.898, 17.241], [3.342, 4.693, 15.434], [5.862, 9.624, 21.439], [7.618, 3.257, 21.143], [2.363, 2.927, 22.952], [8.632, 1.931, 15.778], [6.008, 1.721, 18.906], [8.422, 4.38, 17.667], [7.528, 6.303, 17.933], [0.614, 5.788, 20.949], [5.867, 4.374, 21.428], [5.863, 0.489, 22.915], [0.611, 7.031, 22.539], [9.454, 10.205, 19.246], [4.112, 7.032, 22.539], [2.643, 0.93, 14.404], [9.358, 8.176, 22.963], [5.862, 4.611, 19.246], [9.064, 0.73, 12.582], [2.4, 9.94, 19.169], [0.228, 5.389, 15.38], [0.612, 1.784, 22.533], [2.362, 5.732, 22.905], [4.116, 3.256, 21.141], [2.362, 0.485, 22.906], [0.61, 0.537, 20.95], [5.484, 0.039, 14.494], [7.668, 0.465, 18.653], [7.609, 7.031, 22.54], [1.735, 3.909, 14.563], [0.633, 5.866, 18.902], [2.362, 9.619, 21.434], [2.578, 8.187, 16.871], [4.118, 5.794, 18.796], [10.451, 1.708, 14.02], [9.562, 4.462, 19.306], [2.309, 4.575, 19.374], [0.93, 2.031, 18.233], [4.12, 0.537, 20.952], [2.362, 8.175, 22.962], [4.215, 0.374, 18.764], [6.731, 3.555, 16.789], [7.61, 0.537, 20.952], [0.614, 3.257, 21.139], [5.859, 8.178, 22.968], [2.366, 4.371, 21.428], [9.363, 5.734, 22.907], [5.865, 2.932, 22.954], [4.431, 6.837, 17.048], [6.838, 6.024, 19.402], [9.277, 7.728, 17.624], [10.182, 0.608, 16.323], [0.477, 8.546, 17.262], [0.797, 9.323, 13.848], [4.361, 9.36, 17.275], [3.88, 0.076, 15.434], [2.201, 3.222, 18.094], [4.238, 6.104, 14.253], [3.427, 8.701, 15.01], [10.227, 4.831, 13.461], [3.133, 7.344, 14.295], [9.78, 7.349, 19.248], [5.347, 2.849, 17.638], [0.661, 3.378, 13.121], [2.09, 10.289, 16.529], [9.652, 2.585, 11.806], [1.01, 0.293, 14.979], [2.03, 6.62, 15.335], [5.47, 7.173, 12.382], [2.751, 7.628, 12.63]]}, "structure_after_r2SCAN": {"cell_angstrom": [10.5, 10.5, 28.0], "elements": "O O Si O O O O O O Si Si O Si Si Si O O O Si O O O Si O O O Si Si O O Si O O O Si O Si O O Si O O O O O Si O Si O Si Si O O Si Si Si O O O O O Si O O O O Si Si O O O O Hf O O Hf Hf O O Hf O O O Hf O O O O O O O O O Hf O O O Hf Hf O O Hf O Hf O O Hf O Hf O Hf O O O Hf O Hf Hf O O O O O Hf Hf O Hf Hf Hf Hf O O O O O O Hf O O O O Hf O O O Be Ti O O O O Ti Ti O O O Be O Ti Ti O O Ti O O O", "tags": "0111101110000010111110111110000101101110001000100110001101101110110101012112212111112221121122221122211112222121211112222211211211111122112222221111111111111111111111", "positions_angstrom": [[4.499, 5.243, 7.856], [2.074, 2.596, 9.36], [6.274, 2.74, 13.546], [5.69, 1.893, 12.265], [4.554, 9.037, 11.453], [5.368, 9.921, 7.686], [5.152, 2.985, 14.712], [4.885, 0.757, 16.785], [8.835, 4.821, 10.842], [0.792, 3.009, 8.507], [7.914, 2.068, 6.233], [8.447, 5.785, 8.366], [2.76, 0.124, 5.492], [0.438, 2.083, 5.722], [7.997, 5.87, 9.917], [2.792, 8.955, 5.079], [0.477, 7.316, 11.851], [8.501, 7.299, 10.55], [9.42, 7.88, 11.78], [8.64, 7.476, 13.14], [2.05, 9.563, 11.669], [0.823, 3.657, 5.338], [3.387, 10.077, 10.896], [5.827, 0.992, 9.684], [7.549, 0.299, 11.54], [7.568, 2.66, 10.463], [3.082, 2.737, 10.6], [3.788, 9.513, 7.88], [1.086, 4.467, 7.788], [6.609, 2.054, 5.228], [2.963, 7.455, 5.91], [6.398, 5.499, 9.843], [4.731, 3.863, 5.602], [7.718, 2.066, 13.988], [4.812, 5.243, 9.498], [4.02, 1.155, 5.074], [4.386, 7.427, 11.629], [9.705, 9.466, 11.816], [8.603, -0.318, 14.425], [8.201, 5.135, 6.909], [9.337, 1.757, 5.479], [6.716, 5.608, 6.34], [7.422, 8.044, 15.465], [8.079, 3.522, 6.937], [2.84, 0.066, 7.112], [6.01, 0.874, 8.102], [4.248, 3.832, 10.158], [5.057, 2.26, 5.76], [9.622, 5.495, 6.139], [9.058, 3.231, 10.658], [6.613, 1.467, 11.008], [3.342, 8.028, 7.387], [1.396, 0.926, 5.032], [5.08, 5.308, 6.327], [1.611, 8.264, 12.526], [5.962, 5.619, 13.436], [7.493, 1.018, 7.423], [3.498, 1.188, 10.994], [6.352, 4.213, 12.782], [1.676, 6.366, 5.926], [4.104, 6.523, 10.299], [7.289, 9.653, 15.22], [9.926, 3.008, 9.325], [4.261, 6.503, 5.529], [3.275, 9.627, 9.379], [3.983, 1.599, 18.887], [0.707, 5.04, 6.276], [8.327, 6.928, 14.608], [0.707, 1.94, 7.304], [2.205, 3.29, 11.842], [5.08, 1.998, 7.373], [7.165, 5.814, 14.494], [9.887, 3.656, 21.457], [6.404, 9.074, 19.26], [7.535, -0.044, 16.618], [4.635, 1.069, 22.563], [8.135, 1.07, 22.565], [4.496, 3.552, 17.346], [6.384, 5.018, 22.938], [1.138, -0.544, 18.328], [9.046, 1.511, 17.98], [2.867, 6.351, 18.603], [6.114, 6.442, 19.374], [6.445, 7.486, 17.756], [1.131, 7.792, 21.181], [9.888, 2.214, 22.987], [4.635, 7.792, 21.178], [9.863, 3.231, 16.032], [9.621, 6.488, 15.439], [4.639, 5.07, 20.979], [2.065, 4.002, 16.939], [8.317, 8.3, 17.832], [8.13, 7.791, 21.18], [9.88, 8.904, 21.464], [8.133, 5.072, 20.979], [9.881, -0.23, 22.937], [10.449, 5.285, 17.326], [3.774, 4.232, 15.523], [6.383, 8.908, 21.467], [8.14, 2.542, 21.171], [2.884, 2.211, 22.981], [9.018, 1.372, 15.902], [6.467, 1.072, 18.922], [8.914, 3.757, 17.766], [8.033, 5.644, 17.99], [1.136, 5.072, 20.978], [6.388, 3.658, 21.456], [6.384, -0.227, 22.944], [1.132, 6.315, 22.567], [9.953, 9.523, 19.282], [4.634, 6.316, 22.567], [3.021, 0.422, 14.454], [9.879, 7.46, 22.992], [6.415, 3.939, 19.245], [9.079, 0.615, 12.686], [2.886, 9.269, 19.176], [0.658, 4.839, 15.456], [1.134, 1.069, 22.561], [2.883, 5.016, 22.934], [4.638, 2.54, 21.169], [2.884, -0.231, 22.934], [1.131, -0.179, 20.978], [5.87, -0.519, 14.573], [8.159, -0.194, 18.739], [8.13, 6.316, 22.568], [2.154, 3.463, 14.556], [1.154, 5.242, 18.957], [2.883, 8.903, 21.462], [3.01, 7.619, 16.94], [4.616, 5.121, 18.816], [10.789, 1.246, 14.0], [10.106, 3.794, 19.341], [2.822, 3.921, 19.4], [1.398, 1.424, 18.235], [4.641, -0.179, 20.98], [2.883, 7.459, 22.99], [4.708, -0.268, 18.817], [7.314, 2.786, 16.737], [8.131, -0.178, 20.981], [1.136, 2.541, 21.167], [6.38, 7.463, 22.996], [2.887, 3.655, 21.456], [9.884, 5.018, 22.936], [6.386, 2.216, 22.982], [4.891, 6.147, 17.031], [7.319, 5.36, 19.432], [9.75, 7.107, 17.715], [10.578, 0.061, 16.359], [0.938, 7.944, 17.346], [1.152, 8.78, 13.999], [4.822, 8.728, 17.331], [4.231, -0.493, 15.456], [2.708, 2.567, 18.11], [4.506, 5.616, 14.187], [3.837, 8.151, 15.065], [10.55, 4.402, 13.574], [3.434, 6.852, 14.317], [10.256, 6.69, 19.334], [5.864, 2.172, 17.604], [0.98, 2.972, 13.161], [2.487, 9.721, 16.556], [9.826, 2.4, 11.842], [1.345, -0.179, 14.984], [2.403, 6.118, 15.419], [5.698, 6.84, 12.384], [3.018, 7.298, 12.668]]}, "run_times": ["melt and quench of 2 cells with the learned potential PET-MAD, 64 runs (166 atoms): 2,324 to 5,666 s each on 4 vCPUs (AMD EPYC, Intel Xeon).", "r²SCAN relaxation, 128 runs (166 atoms): 115 to 806 s each on 16 vCPUs (AMD EPYC, Intel Xeon).", "HSE06 single point, 4 runs (166 atoms): 637 to 804 s each on 16 vCPUs (AMD EPYC, Intel Xeon)."]}